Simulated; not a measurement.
{"property": "capture of carriers at a defect's level", "host": "diamond", "formula": "C", "space_group": "Fd-3m", "defect": "a vacancy of C next to a vacancy of C", "symbol": "v_C–v_C", "level": "(+2/+1)", "series": ["Capture at the levels of v_C–v_C in diamond", "Capture at the (+2/+1) level of v_C in diamond, alone and with a neighbouring defect"], "method": "Every value is calculated by DFT, and not measured, in our plane-wave PAW DFT code. Each is under its method's name: the screened hybrid HSE06; DD-r²SCAN, which is r²SCAN with a share of 1/ε∞ = 0.173 of unscreened exact exchange; the middle-range hybrid HISS; or plain r²SCAN, whose gap is too narrow. The cell has 216 sites, on r²SCAN's lattice, with a shifted 2×2×2 k-mesh and smooth cutoffs centred on 390 eV (HSE06, DD-r²SCAN, HISS and r²SCAN). Each charge's start came from a search of many sites, shapes and spins in r²SCAN and HSE06, on an earlier build. HSE06 relaxed those starts. To find two states that a downhill path joins, one charge's structure is then given the other charge and relaxed. Each method relaxed both states at those spins, and followed each along the line through the minima, with closed shells kept unpolarised. Lower electronic states were searched for at both minima's structures, and not at the other points. The points take a looser SCF tolerance than the default, which moved a test's energy by under 0.2 meV. Where the carrier leaves its orbital on the defect, the difference of the two curves is extended as a straight line. Levels have Kumagai and Oba's correction (Phys. Rev. B 89, 195205), and count from that method's own band edges. Cross-sections follow Alkauskas, Yan and Van de Walle (Phys. Rev. B 90, 075202), on each method's anharmonic curves. All take HSE06's electron–phonon coupling with the bands within 26 meV of the edge, uncorrected for the cell's charge, and a point charge's Sommerfeld factor at HSE06's harmonic mean mass. That analysis is by our own code. There is no spin–orbit coupling, dispersion term, vibrational entropy or narrowing of the gap by vibrations.", "lab_check": {"result": "This kind missed most of the marks that were set before it was compared with measurements. Only its levels passed. The figures are HSE06's, mostly for Si, Ge and GaN, and no gate oxide or silicon nitride was checked.", "levels": "Passed in HSE06 and DD-r²SCAN, and missed in the other two. 55 of 57 were found, and missed by 0.13 eV on average (10% of the gap), and by up to 0.67. DD-r²SCAN's missed by 0.13, HISS's by 0.18 and r²SCAN's by 0.28. Differences within a host missed by 0.14 eV, which is 90% of their mean size, though those over 0.2 eV had the right sign in 93% of pairs. The only three in oxides (Ga₂O₃ and ZnO) were all about 0.4 eV too shallow (34 to 71% of their depth). HSE06's gaps of GaN and AlN are 8% too narrow, and the other hybrids' 5 to 16% too wide. Oxides' gaps may be further off.", "relaxation_energies": "Missed. 20 were too large by 0.17 eV on average (53% of the measured mean), as an offset and not a factor, and the other hybrids' were larger still. In GaN about 0.07 eV of that comes from how the measured ones are defined. Changes within a host were good to 28%, and those over 0.1 eV had the right sign in 96% of pairs. Ten phonon energies were 37% too low, largely as they leave out the ions beyond the cell.", "light": "Missed. All 16 energies were too low, by 0.45 eV on average (17%; DD-r²SCAN's missed by 12% and HISS's by 11%) and by up to 1.3 in ZnO, though changes over 0.2 eV within a host all had the right sign. Ten widths in GaN were within 11% on average, but their order was unreliable.", "cross_sections": "Missed badly. 30 of 44 got a value. The 16 that release under three times their relaxation energy were off by a median factor of 10, and by up to 10⁵. The other 14 were off by a median factor of about 6,000, and by up to 10¹⁰ or more, nearly all too low, as were all 7 at attractive centres.", "barriers": "Missed. The cross-sections' own had a value for only 11, which missed by 0.02 eV on average, or as much as their size. Of the 16 classical barriers on the curves, 8 were under 0.1 eV, and the rest were 0.12 to 2.3 eV. So a high barrier or a small cross-section here doesn't show that the real capture is slow."}, "known_error": "A random sample, of 69 levels of 25 defects, was repeated in HSE06 in a cell about twice as large, at one k-point. In gaps over 2 eV the levels moved by 0.3% of the gap on average, the relaxation energies by 1.5% of their mean and the barriers by 5% of theirs. In narrower gaps those were 1.3%, 7% and 27%, the last mostly in a few cases. Cross-sections typically moved under twofold, but at worst by over 10⁵ (in Ge). By the later, fuller set of those repeats, about one in nine distances between the minima, and one in seven Huang–Rhys factors, moved by 10% or more. Searching 26 crossings in all coordinates changed their barriers by about 20% of their mean, and lowered 5 by over 0.1 eV. In a small cell, VASP's HSE06 repeated 172 sums of the two relaxation energies to 0.3% of their mean in the wider gaps, and to 0.5% in the narrower. In one more it ended in another electronic state, and was 55% higher. A barrier that rests on an extended curve is rough. Searching 61 defects again, with three times the random moves, found a lower state at 7 of their 183 stable charges (4%).", "definitions": "Q is the mass-weighted distance along the straight line from the higher charge's minimum (x = 0) to the lower's (x = 1). A charge's relaxation energy is its energy at the other's structure above its own minimum. Its phonon energy is from the cell's curvature along Q about that minimum, and its Huang–Rhys factor counts the phonons in its relaxation. A barrier on the curves is the least classical energy at which the two states meet, with the carrier at its band's edge. Tunnelling or a crossing off the line can make a real activation energy far lower, and a repulsive centre's field adds to it. Marcus's is (released − λ)²/4λ, for the mean relaxation energy λ, where the two are within twofold. A capture is inverted if it releases more than the final charge's relaxation energy. Light's energies are vertical ones, between the level and that band's edge. They're given where they lie in the gap and both charges keep the carrier on the defect, and don't show that it glows. A width is at half height, for a Gaussian. It takes one vibration along the line for all those in the cell, and so is narrower than they would give wherever soft and stiff ones both take part. A cross-section is for direct capture by many phonons alone, into one final structure, and is the coefficient over √(3kT/m), with the density-of-states mass. It leaves out capture through excited or hydrogen-like states, other vibrations, Auger capture and light, so a real one can be far larger. The carrier is taken to be in its band, though many oxides trap holes by themselves. A host's atom between the sites, with an empty site beside it, has sometimes just swung aside by about 1 Å, with its bonds whole. A small v is a vacancy.", "notes_with_values_in_HSE06_unless_they_name_another_method": ["Some of these results are doubtful; see the notes after them."], "band_gap_eV": {"HSE06": 5.29, "DD-r²SCAN": 5.59, "HISS": 6.02, "r²SCAN": 4.36}, "level_above_valence_band_eV": {"HSE06": 0.29, "DD-r²SCAN": 0.18, "HISS": 0.19, "r²SCAN": -0.16}, "distance_between_the_minima_u½Å": {"HSE06": 0.4, "DD-r²SCAN": 0.4, "HISS": 0.42, "r²SCAN": 0.38}, "longest_move_of_an_atom_Å": {"HSE06": 0.04, "DD-r²SCAN": 0.04, "HISS": 0.04, "r²SCAN": 0.03}, "states": [{"charge": 2, "net_spin_μB": 0, "structure_in_HSE06": "A 4-fold site of C is empty. A 4-fold site of C is empty. The two empty sites are 1.54 Å apart.", "relaxation_energy_eV": {"HSE06": 0.11, "DD-r²SCAN": 0.11, "HISS": 0.13, "r²SCAN": 0.08}, "phonon_energy_meV": {"HSE06": 74, "DD-r²SCAN": 75, "HISS": 76, "r²SCAN": 70}, "Huang_Rhys_factor": {"HSE06": 1.4, "DD-r²SCAN": 1.5, "HISS": 1.7, "r²SCAN": 1.2}}, {"charge": 1, "net_spin_μB": 1, "structure_in_HSE06": "A 4-fold site of C is empty. A 4-fold site of C is empty. The two empty sites are 1.54 Å apart.", "relaxation_energy_eV": {"HSE06": 0.11, "DD-r²SCAN": 0.11, "HISS": 0.13, "r²SCAN": 0.09}, "phonon_energy_meV": {"HSE06": 76, "DD-r²SCAN": 77, "HISS": 79, "r²SCAN": 71}, "Huang_Rhys_factor": {"HSE06": 1.4, "DD-r²SCAN": 1.5, "HISS": 1.7, "r²SCAN": 1.2}}], "electron_capture": {"reaction": "v_C–v_C(+2) + e⁻ → v_C–v_C(+1)", "centre": "attractive", "energy_released_eV": {"HSE06": 5.0, "DD-r²SCAN": 5.4, "HISS": 5.83, "r²SCAN": 4.52}, "barrier_rests_on_an_extended_curve_in": "HSE06, DD-r²SCAN, HISS and r²SCAN", "barrier_on_the_curves_eV": {"HSE06": "over 2.5", "DD-r²SCAN": "over 2.5", "HISS": "over 2.5", "r²SCAN": "over 2.5"}, "Marcus's_barrier_eV": {"HSE06": "over 2.5", "DD-r²SCAN": "over 2.5", "HISS": "over 2.5", "r²SCAN": "over 2.5"}, "emitted_light_eV": {"HSE06": 4.9, "DD-r²SCAN": 5.29, "HISS": 5.7}, "its_width_at_0_K_eV": {"HSE06": 0.21, "DD-r²SCAN": 0.22, "HISS": 0.24}, "absorbed_light_that_frees_the_carrier_eV": {"HSE06": 5.11, "DD-r²SCAN": 5.52, "HISS": 5.95}, "doubts_on_the_cross_section": "In HSE06 the capture releases over three times its relaxation energy, where one vibration gives far too little, and other routes usually take over. An attractive centre often captures much faster through its hydrogen-like states.", "direct_multiphonon_cross_section_at_300_K_cm²": {"HSE06": "under 1e-24", "DD-r²SCAN": "under 1e-24", "HISS": "under 1e-24", "r²SCAN": "under 1e-24"}, "in_HSE06": {"coupling_eV_per_u½Å": 0.019, "coupling_taken_at": "v_C–v_C(+1)", "Sommerfeld_factor_at_300_K": 34.0}}, "hole_capture": {"reaction": "v_C–v_C(+1) + h⁺ → v_C–v_C(+2)", "centre": "repulsive", "energy_released_eV": {"HSE06": 0.29, "DD-r²SCAN": 0.18, "HISS": 0.19, "r²SCAN": -0.16}, "barrier_on_the_curves_eV": {"HSE06": 0.08, "DD-r²SCAN": 0.01, "HISS": 0.01}, "Marcus's_barrier_eV": {"HSE06": 0.08, "DD-r²SCAN": 0.01, "HISS": 0.01, "r²SCAN": 0.17}, "emitted_light_eV": {"HSE06": 0.18, "DD-r²SCAN": 0.07, "HISS": 0.07}, "absorbed_light_that_frees_the_carrier_eV": {"HSE06": 0.4, "DD-r²SCAN": 0.3, "HISS": 0.32}, "doubts_on_the_cross_section": "The coupling is that of one of several orbitals of nearly the same energy, so the carrier's own may differ.", "direct_multiphonon_cross_section_at_300_K_cm²": {"HSE06": 2e-20, "DD-r²SCAN": 3.6e-20, "HISS": 3.7e-20}, "its_range_among_the_hybrids_in_decades": 0.3}, "agreement_between_methods": {"the_level_lies": {"in the gap's lower half": "HSE06, DD-r²SCAN and HISS", "outside the gap": "r²SCAN"}, "the_lower_barrier_on_the_curves_is": {"the hole's": "HSE06, DD-r²SCAN, HISS and r²SCAN"}, "the_electron's_capture_is": {"inverted": "HSE06, DD-r²SCAN, HISS and r²SCAN"}, "the_hole's_capture_is": {"inverted": "HSE06, DD-r²SCAN and HISS", "not inverted": "r²SCAN"}, "range_of_λ_among_the_hybrids_as_percent_of_its_mean": 19}, "atoms_in_HSE06": {"orbital_that_takes_the_carrier": "By Löwdin's projections at x = 0.5 and one k-point, which can make like atoms differ, it has 28% on C6 (mostly p), 28% on C3 (mostly p), 7% on C4 (mostly p) and 7% on C1 (mostly p), and 6% on the half of the atoms that is furthest from the defect.", "bonds_and_near_distances_that_change_most_Å_from_+2_to_+1": ["C3–C6 2.676 → 2.727", "C2–C6 2.676 → 2.641", "C2–C3 2.675 → 2.641", "C12–C7 1.581 → 1.555", "C8–C11 1.580 → 1.555", "C6–C10 1.481 → 1.495", "C9–C3 1.481 → 1.495", "C13–C10 1.568 → 1.555", "C9–C14 1.568 → 1.555"], "shortest_distances_between_a_vacancy's_neighbours_Å": ["C–C 2.68 → 2.64 (2.52 in the perfect crystal)", "C–C 2.68 → 2.64 (2.52 in the perfect crystal)", "C–C 2.68 → 2.66 (2.52 in the perfect crystal)", "C–C 2.68 → 2.66 (2.52 in the perfect crystal)", "C–C 2.68 → 2.69 (2.52 in the perfect crystal)", "C–C 2.68 → 2.73 (2.52 in the perfect crystal)"], "columns": "atom | place at x = 0, in Å from the defect's middle | move to x = 1, in Å | moments at x = 0 and 1, in μB", "nearest_atoms": ["C1 | -1.41 -1.41 -0.48 | 0.01 0.00 -0.01 | 0.00 0.11", "C2 | -0.48 1.41 -1.41 | 0.02 -0.02 0.02 | 0.00 -0.29", "C3 | 1.41 1.41 0.48 | -0.03 0.01 0.02 | 0.00 0.41", "C4 | -1.41 0.48 1.41 | 0.01 0.01 0.00 | 0.00 0.11", "C5 | 0.48 -1.41 1.41 | -0.01 0.01 -0.01 | 0.00 -0.11", "C6 | 1.41 -0.48 -1.41 | -0.03 -0.02 -0.01 | 0.00 0.41", "C7 | 0.44 -1.30 -2.20 | 0.01 -0.03 -0.03 | 0.00 0.03", "C8 | 0.44 2.20 1.30 | 0.01 0.03 0.03 | 0.00 0.03", "C9 | 2.22 2.22 -0.46 | 0.00 0.01 0.01 | 0.00 0.03", "C10 | 2.22 0.46 -2.22 | 0.00 -0.01 -0.01 | 0.00 0.03", "C11 | 1.34 3.12 2.22 | -0.01 0.01 0.01 | 0.00 0.03", "C12 | 1.34 -2.22 -3.12 | -0.01 -0.01 -0.01 | 0.00 0.03", "C13 | 3.13 -0.45 -3.13 | 0.00 0.00 0.00 | 0.00 0.03", "C14 | 3.13 3.13 0.45 | 0.00 0.00 0.00 | 0.00 0.03"]}, "curves_in_HSE06": {"columns": "x | Q in u½Å | the cell's energy in eV above its own minimum, of v_C–v_C(+2) | of v_C–v_C(+1). Brackets mark a point that the curve leaves out, as one charge's electrons are changing their state there or before it, and a dash one that wasn't obtained.", "points": ["-5.08 | -2.03 | 2.594 | –", "-3.70 | -1.48 | 1.395 | –", "-2.40 | -0.96 | 0.595 | –", "-1.15 | -0.46 | 0.138 | (0.379)", "0.00 | 0.00 | 0.000 | 0.107", "0.25 | 0.10 | 0.007 | 0.061", "0.50 | 0.20 | 0.027 | 0.027", "0.75 | 0.30 | 0.060 | 0.007", "1.00 | 0.40 | 0.107 | 0.000", "2.13 | 0.85 | 0.491 | 0.143", "3.31 | 1.33 | 1.197 | 0.605", "4.50 | 1.80 | 2.232 | 1.405", "5.74 | 2.30 | 3.663 | 2.605"]}, "host_crystal": {"primitive_cell_Å": ["0.0000 1.7799 -1.7799", "-1.7799 -1.7799 0.0000", "0.0000 1.7799 1.7799"], "supercell_matrix": [[-3, 0, 3], [-3, 0, -3], [-3, -6, -3]], "nearest_image_Å": 10.7, "means_over_directions_in_r²SCAN": {"optical_permittivity": 5.78, "static_permittivity": 5.78}, "masses_of_one_band_and_valley_in_HSE06": {"electron": {"density_of_states": 0.48, "harmonic_mean": 0.37}, "hole": {"density_of_states": 0.61, "harmonic_mean": 0.33}}}, "notes_on_the_results": {"notes_with_values_in_HSE06_unless_they_name_another_method": ["In HSE06 a second electron changes its orbital between the two states, so a real capture probably passes through an excited state.", "In r²SCAN the level lies outside the gap, so one of the two charges would give up its carrier to a band."]}, "run_times": ["HSE06 relaxation and search for lower electronic states in our DFT code, 3 runs (214 atoms): 20 to 32 s each on one H100.", "HSE06 in our DFT code: both charges' relaxations, the points of both curves, and the searches for lower electronic states (214 atoms): 186 s on one H100.", "HSE06 relaxation of the perfect supercell, and band edges in the primitive cell, in our DFT code (216 atoms): 9 s on one H200.", "HSE06 electron–phonon couplings with the band edges in our DFT code (214 atoms): 120 s on one H100.", "DD-r²SCAN in our DFT code: both charges' relaxations, the points of both curves, and the searches for lower electronic states (214 atoms): 219 s on one H100.", "DD-r²SCAN relaxation of the perfect supercell, and band edges in the primitive cell, in our DFT code (216 atoms): 15 s on one H200.", "HISS in our DFT code: both charges' relaxations, the points of both curves, and the searches for lower electronic states (214 atoms): 444 s on one H100.", "HISS relaxation of the perfect supercell, and band edges in the primitive cell, in our DFT code (216 atoms): 27 s on one H200.", "r²SCAN in our DFT code: both charges' relaxations, the points of both curves, and the searches for lower electronic states (214 atoms): 1,257 s on 32 vCPUs (AMD EPYC 9755).", "r²SCAN relaxation of the perfect supercell, and band edges in the primitive cell, in our DFT code (216 atoms): 27 s on 32 vCPUs (Intel Xeon)."]}